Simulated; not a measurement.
{"material": "amorphous B₃₆Si₂₇N₂₄C₁₃ at 2.659 g/cm³", "family": "covalent amorphous films", "design": {"base": "B", "second": "N", "second_percent": 24, "third": "C", "third_percent": 13, "fourth": "Si", "fourth_percent": 27, "packing": 95}, "nominal_atomic_percent": {"B": 36.0, "C": 13.0, "N": 24.0, "Si": 27.0}, "method": "One cell of this glass, which learned potentials quenched from the melt and DFT then relaxed. One cell's values scatter about the glass's. Springs hindered gas molecules from forming while it was hot, and where there is Si they also hinder any O from bonding to C or H. The density is an input. So fast a quench leaves far more dangling bonds than a real film has, and the composition may really crystallise or unmix. VASP then calculated the cells in r²SCAN+rVV10 at one k-point, without spin. A cell counts as relaxed if no force is over 0.15 eV/Å. A learned potential proposes how the ions follow a strain or a field, and directions in which it slides are pinned. That can leave one cell's modulus a fifth too high. The moduli are Voigt's averages, an upper bound. Neighbours are counted within 0.4 Å of the sum of their covalent radii but not across four-membered rings, and their means are over the atoms other than hydrogen. The mean bond length averages each kind of bond's median, and leaves out bonds to hydrogen. The formation energy is from the elements' crystals and molecules, whose runs had their own cutoff and k-meshes, with no correction. The electrons' responses are plain r²SCAN's. The spectrum is of independent electrons on a finer mesh, with the empty bands raised by HSE06's shift. The index is at 633 nm, from ε∞ in a finite field, with that spectrum's dispersion. A defect's absorption can pull a cell's index below √ε∞.", "check_against_measurements": {"summary": "Against measurements on deposited films, at their measured densities, this method's mean error, and its root-mean-square error in a change, were: Young's modulus 15% high and 31% (9 cases, and 4 with no value); index 31% high and 76% (10 cases, and 7 with no value); dielectric constant κ 4% low and 23% (13 cases, and 1 with no value). Over amorphous materials of all sorts, they were 1% high and 2% for 50 bond lengths, and 1% high and 13% for 53 coordination numbers. The index did no better than predicting no change. No formation energy or thermal conductivity was compared.", "properties": {"Young's modulus": {"bar": "missed, with an error in a change of 31%, against a bar of 22% and 143% for predicting no change", "least_change_taken_as_resolved": "37%"}, "dielectric constant κ": {"bar": "missed, with an error in a change of 23%, against a bar of 15% and 40% for predicting no change", "least_change_taken_as_resolved": "27%"}, "mean bond length": {"bar": "missed, with an error in a change of 2.7% among films, against a bar of 2% and 22% for predicting no change", "least_change_taken_as_resolved": "4%"}, "mean coordination number": {"bar": "missed, with an error in a change of 13% (15% among films), against a bar of 10% and 69% for predicting no change", "least_change_taken_as_resolved": "17%"}}, "failed": {"refractive index": "an error in a change of 76%, against a bar of 3.5% and 18% for predicting no change"}}, "atoms_in_the_cell": {"B": 36, "C": 13, "N": 24, "Si": 27}, "density_g_per_cm3": 2.659, "youngs_modulus_gpa": 270.109, "mean_coordination": 3.84, "mean_bond_length_angstrom": 1.797, "formation_energy_ev_per_atom": -0.244, "pressure_gpa": -3.709, "bulk_modulus_gpa": 162.499, "shear_modulus_gpa": 110.432, "failures": [], "structure_from_the_learned_potential": {"cubic_cell_side_angstrom": 10.079, "positions_angstrom": {"B": [[2.81, 3.084, 5.608], [0.364, 9.718, 8.793], [8.123, 9.692, 1.321], [0.747, 8.307, 1.834], [5.243, 1.552, 3.375], [4.801, 2.23, 5.307], [7.812, 9.019, 3.868], [1.165, 0.998, 8.162], [9.487, 6.684, 5.843], [3.82, 2.454, 6.833], [1.16, 0.783, 4.17], [6.43, 3.294, 9.78], [9.782, 9.692, 1.756], [1.246, 2.342, 5.14], [6.29, 9.472, 1.807], [3.118, 3.988, 7.355], [0.218, 1.01, 5.592], [1.938, 3.747, 0.844], [7.958, 7.749, 7.393], [7.521, 1.28, 8.852], [4.032, 5.582, 5.702], [4.889, 0.417, 0.776], [5.268, 5.541, 0.209], [4.804, 6.74, 3.523], [3.643, 3.693, 3.683], [8.394, 7.852, 4.884], [2.704, 3.093, 2.328], [4.832, 8.121, 5.453], [0.272, 1.062, 2.526], [8.939, 5.27, 3.428], [4.708, 9.194, 7.336], [3.663, 10.039, 4.931], [7.083, 1.302, 1.363], [2.808, 0.276, 0.622], [2.285, 3.3, 9.207], [7.508, 5.787, 5.908]], "C": [[3.06, 4.582, 4.89], [4.235, 5.162, 7.282], [5.252, 4.044, 0.262], [8.466, 6.3, 4.731], [7.344, 8.574, 2.394], [2.495, 10.005, 3.922], [1.682, 4.053, 8.009], [6.628, 6.424, 0.067], [3.94, 1.218, 10.005], [5.639, 0.812, 2.084], [3.698, 9.022, 6.137], [9.027, 8.122, 6.356], [5.108, 3.054, 3.926]], "N": [[9.447, 5.822, 9.062], [4.85, 8.03, 8.189], [2.071, 7.071, 8.144], [0.73, 4.494, 0.794], [5.405, 9.009, 0.61], [4.908, 0.791, 4.68], [4.038, 6.406, 0.069], [5.384, 2.435, 6.727], [4.594, 6.742, 5.032], [0.742, 7.331, 0.736], [0.444, 5.784, 6.31], [2.773, 8.863, 0.338], [9.84, 2.497, 2.254], [7.556, 8.517, 8.53], [3.853, 7.536, 2.705], [1.813, 7.307, 4.759], [7.927, 3.992, 3.37], [7.152, 3.989, 8.501], [8.738, 5.962, 2.012], [6.671, 4.662, 5.671], [5.975, 5.978, 3.055], [7.408, 6.394, 7.251], [0.377, 4.93, 3.648], [6.941, 1.996, 10.064]], "Si": [[6.39, 4.431, 3.938], [7.204, 6.736, 1.93], [8.993, 0.535, 4.132], [0.588, 2.654, 7.139], [3.064, 1.521, 8.395], [3.977, 7.86, 1.005], [9.891, 5.919, 0.744], [2.241, 8.218, 3.329], [1.415, 5.601, 4.829], [3.842, 2.995, 0.537], [3.82, 6.618, 8.42], [10.012, 2.954, 0.434], [1.453, 8.208, 9.498], [2.431, 1.076, 2.44], [6.142, 8.031, 9.359], [2.045, 8.181, 6.283], [0.195, 9.457, 6.757], [8.506, 9.736, 9.355], [6.175, 0.744, 7.35], [6.298, 9.611, 5.183], [8.667, 2.803, 8.39], [0.802, 5.653, 7.966], [5.89, 4.116, 7.099], [7.73, 5.681, 8.804], [8.172, 2.389, 2.843], [0.932, 3.335, 3.353], [0.892, 0.81, 0.326]]}}, "structure_relaxed_by_dft": {"cubic_cell_side_angstrom": 10.079, "positions_angstrom": {"B": [[2.772, 3.098, 5.624], [0.446, 9.692, 8.696], [8.169, 9.771, 1.567], [1.103, 8.405, 1.586], [5.215, 1.538, 3.356], [4.825, 2.216, 5.287], [7.814, 9.044, 3.87], [1.17, 1.029, 8.065], [9.468, 6.678, 5.882], [3.813, 2.379, 6.784], [1.083, 0.792, 4.075], [6.404, 3.267, 9.814], [9.936, 9.741, 1.439], [1.187, 2.365, 5.112], [6.206, 9.43, 1.862], [3.103, 3.935, 7.368], [0.188, 0.99, 5.538], [1.945, 3.75, 0.879], [8.014, 7.755, 7.472], [7.523, 1.277, 8.867], [4.043, 5.565, 5.73], [4.897, 0.4, 0.751], [5.247, 5.523, 0.24], [4.832, 6.748, 3.563], [3.638, 3.718, 3.689], [8.376, 7.897, 4.906], [2.706, 3.12, 2.347], [4.829, 8.113, 5.521], [0.118, 1.028, 2.501], [8.932, 5.301, 3.444], [4.736, 9.202, 7.366], [3.636, 10.063, 4.978], [7.057, 1.289, 1.406], [2.755, 0.312, 0.681], [2.291, 3.257, 9.182], [7.498, 5.827, 5.924]], "C": [[3.063, 4.595, 4.906], [4.246, 5.101, 7.308], [5.236, 4.025, 0.294], [8.464, 6.33, 4.756], [7.343, 8.577, 2.363], [2.48, 10.042, 3.957], [1.66, 4.048, 8.03], [6.593, 6.387, 0.086], [3.932, 1.176, 10.005], [5.597, 0.775, 2.09], [3.691, 9.027, 6.17], [9.009, 8.143, 6.383], [5.099, 3.046, 3.925]], "N": [[9.43, 5.816, 9.058], [4.886, 8.008, 8.183], [2.124, 7.083, 8.078], [0.734, 4.466, 0.764], [5.373, 8.979, 0.601], [4.917, 0.767, 4.675], [4.014, 6.401, 0.081], [5.394, 2.4, 6.719], [4.602, 6.739, 5.09], [0.837, 7.254, 0.642], [0.462, 5.814, 6.312], [2.62, 8.858, 0.544], [9.791, 2.492, 2.181], [7.674, 8.485, 8.693], [3.901, 7.575, 2.753], [1.809, 7.321, 4.739], [7.938, 4.013, 3.385], [7.122, 3.984, 8.494], [8.739, 5.947, 1.99], [6.669, 4.686, 5.688], [5.98, 5.984, 3.077], [7.395, 6.434, 7.285], [0.374, 4.951, 3.639], [6.933, 1.982, 0.025]], "Si": [[6.392, 4.431, 3.961], [7.212, 6.729, 1.924], [8.884, 0.593, 4.195], [0.54, 2.691, 7.094], [3.097, 1.494, 8.37], [3.954, 7.843, 1.046], [9.906, 5.917, 0.731], [2.271, 8.249, 3.33], [1.423, 5.613, 4.819], [3.836, 2.946, 0.583], [3.849, 6.575, 8.413], [9.92, 2.98, 0.397], [1.481, 8.171, 9.419], [2.477, 1.095, 2.475], [6.167, 8.01, 9.39], [2.061, 8.145, 6.306], [0.232, 9.452, 6.702], [8.632, 9.801, 9.336], [6.175, 0.714, 7.339], [6.308, 9.575, 5.17], [8.624, 2.817, 8.369], [0.776, 5.635, 7.97], [5.894, 4.1, 7.099], [7.702, 5.673, 8.818], [8.137, 2.412, 2.841], [0.898, 3.349, 3.299], [0.942, 0.921, 0.115]]}}, "run_times": ["melt and quenches on learned NEPs in LAMMPS, and an anneal on PET-MAD-S 1.6, 6 runs (100 atoms): 4,146 to 4,986 s each on 4 vCPUs (AMD EPYC).", "r²SCAN+rVV10 relaxation in VASP, 6 runs (100 atoms): 495 to 751 s each on 16 vCPUs (AMD EPYC).", "r²SCAN response to a field in VASP, 4 runs (100 atoms): 1,333 to 1,641 s each on 16 vCPUs (AMD EPYC).", "r²SCAN+rVV10 force constants in VASP, 3 runs (100 atoms): 311 to 735 s each on 16 vCPUs (AMD EPYC, Intel Xeon).", "r²SCAN+rVV10 elastic constants in VASP, 5 runs (100 atoms): 562 to 1,075 s each on 16 vCPUs (AMD EPYC, Intel Xeon).", "HSE06 levels in VASP, 4 runs (100 atoms): 67 to 113 s each on 16 vCPUs (AMD EPYC, Intel Xeon).", "r²SCAN optical spectrum in VASP, 4 runs (100 atoms): 237 to 381 s each on 16 vCPUs (AMD EPYC, Intel Xeon).", "r²SCAN+rVV10 force constants in VASP, with no result: 217 s on 16 vCPUs (Intel Xeon).", "r²SCAN+rVV10 elastic constants in VASP, with no result: 281 s on 16 vCPUs (AMD EPYC)."]}